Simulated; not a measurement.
{"formula": "Mn5Ti(PO4)6", "space_group": "P1", "property": "orbital make-up of the electronic states", "method": {"name": "r²SCAN+U (U = 1.7 eV on Mn and 1.4 eV on Ti), with Löwdin's projections of the states", "program": "our DFT code", "known_error": "In our tests on eleven compounds of Cr to Ni, VASP's U, which acts on other orbitals than our DFT code's, gave the d states 1 to 9 points more of the valence edge, in one made the lowest empty state another band's, and moved the d states' centre up by up to 0.4 eV and the anion's p down by up to 0.6 in the five where those were compared, while another choice of orbitals often changes a share by 10 to 60% of itself."}, "notes": ["Our DFT code projects the states on free atoms' orbitals, made orthogonal by Löwdin's method, and our own script averages over energy, so counts and shares are approximate.", "A shell's centre is the mean energy of the middle 80% of its filled states, over all its element's atoms, and its marks are the means around their 10% and 90% points. Its count includes its share of the bonds, so a formally empty shell has one too.", "What a shell has below the lowest energy that is counted, as in the 2s bands of N, O and F, is left out, so its count can be short.", "Energies are from the valence-band top, and states are counted down to −12 eV. A shell may have gaps between its marks, so its centre is a mean and needn't be a level. Weight in a distant band can pull a mark far out, and the centre too.", "The U lowers the filled states of the shell that it acts on and raises the empty ones, so these figures depend on its size.", "The shares of the highest filled and the lowest empty state are means over any states that are degenerate with them. Those within 0.3 eV can differ, since a flatter band nearby can outweigh that state.", "The rest of the states lies in shells that aren't named, such as most elements' outer s, or in no orbital, as between the atoms. Most metals' empty p shells aren't projected on, so their neighbours' counts and shares take in part of that weight.", "The remaining notes are on the crystal's structure and ground state.", "In our tests on oxides of divalent Mn or Ni, the gap in r²SCAN with a U was mostly too narrow, by up to 1.8 eV.", "r²SCAN+U can choose the wrong magnetic order, or give one to a crystal that really has none."], "caution": "The crystal's structure or ground state is in some doubt; see the notes after the results.", "structure": {"cell": {"a": 8.374, "b": 8.447, "c": 8.545, "alpha": 119.58, "beta": 118.69, "gamma": 90.01}, "sites": [["Mn", "1a", 0, 0, 0], ["Mn", "1a", 0.0651, 0.3502, 0.7042], ["Mn", "1a", 0.4963, 0.4972, 0.9917], ["Mn", "1a", 0.5658, 0.8535, 0.71], ["Mn", "1a", 0.6354, 0.2072, 0.4119], ["Ti", "1a", 0.1315, 0.7124, 0.4178], ["P", "1a", 0.3165, 0.8085, 0.9113], ["P", "1a", 0.3196, 0.3932, 0.2058], ["P", "1a", 0.3239, 0.1117, 0.5079], ["P", "1a", 0.7982, 0.8878, 0.484], ["P", "1a", 0.8127, 0.3113, 0.2011], ["P", "1a", 0.8241, 0.61, 0.9241], ["O", "1a", 0.1311, 0.8428, 0.8913], ["O", "1a", 0.1372, 0.2325, 0.0781], ["O", "1a", 0.1423, 0.0651, 0.3066], ["O", "1a", 0.3049, 0.6119, 0.8886], ["O", "1a", 0.3116, 0.41, 0.0284], ["O", "1a", 0.3153, 0.2789, 0.697], ["O", "1a", 0.3174, 0.7733, 0.7148], ["O", "1a", 0.3223, 0.5895, 0.3699], ["O", "1a", 0.3306, 0.9446, 0.5398], ["O", "1a", 0.497, 0.9642, 0.1096], ["O", "1a", 0.5015, 0.3632, 0.3381], ["O", "1a", 0.5081, 0.1626, 0.526], ["O", "1a", 0.626, 0.7278, 0.2631], ["O", "1a", 0.6308, 0.3492, 0.0782], ["O", "1a", 0.6345, 0.5439, 0.8929], ["O", "1a", 0.7736, 0.9053, 0.6559], ["O", "1a", 0.8038, 0.1175, 0.0287], ["O", "1a", 0.8069, 0.7762, 0.8929], ["O", "1a", 0.823, 0.0823, 0.5079], ["O", "1a", 0.8288, 0.3031, 0.3843], ["O", "1a", 0.8575, 0.4517, 0.7637], ["O", "1a", 0.9865, 0.8461, 0.5162], ["O", "1a", 0.9922, 0.4701, 0.3128], ["O", "1a", 0.9941, 0.6831, 0.1522]], "relaxed_in": "r²SCAN+U (U = 1.7 eV on Mn and 1.4 eV on Ti)", "starting_structure": "a calculated one from the Materials Project"}, "values": {"filled_shells": {"Mn 3d": {"electrons_per_atom": 4.9, "centre_eV": -3.38, "lower_mark_eV": -6.6, "upper_mark_eV": -0.8}, "Ti 3d": {"electrons_per_atom": 1.9, "centre_eV": -4.93, "lower_mark_eV": -8.2, "upper_mark_eV": -2.0}, "P 3p": {"electrons_per_atom": 1.0, "centre_eV": -5.98, "lower_mark_eV": -7.4, "upper_mark_eV": -3.0}, "O 2p": {"electrons_per_atom": 5.1, "centre_eV": -3.8, "lower_mark_eV": -7.5, "upper_mark_eV": -1.3}}, "shares_within_0.3_eV_of_the_valence_band_top_percent": {"O 2p": 50, "Mn 3d": 43, "P 3p": 1, "Ti 3d": 1, "the rest": 5}, "shares_within_0.3_eV_of_the_conduction_band_bottom_percent": {"Mn 3d": 55, "O 2p": 33, "P 3p": 2, "the rest": 10}, "shares_of_the_highest_filled_state_percent": {"O 2p": 53, "Mn 3d": 41, "Ti 3d": 1, "P 3p": 1, "the rest": 4}, "shares_of_the_lowest_empty_state_percent": {"Mn 3d": 60, "O 2p": 26, "P 3p": 3, "the rest": 11}, "other_spins_edge_below_the_valence_band_top_eV": 0.15, "other_spins_edge_above_the_conduction_band_bottom_eV": 0.78, "top_and_bottom_have_opposite_spins": false}, "ground_state": {"method": "r²SCAN+U", "program": "our DFT code", "energy_above_hull_meV_per_atom": 37, "magnetic_order": "ferrimagnetic", "kind_of_order_is_decided_in_this_method": false}, "notes_on_the_results": {"notes": ["The remaining notes are on the crystal's structure and ground state.", "The magnetic order is undecided, since the lowest states are too close to rank with confidence.", "The electrons with a U may settle in several states, and this is the lowest that a search found in this cell."]}, "run_times": {"this_property": ["Our DFT code, r²SCAN+U single point with density of states (36 atoms, 5×5×5 k-mesh, 576-point k-mesh for the density of states, spin-polarised): 14 min on 16 vCPUs (AMD EPYC)."]}}